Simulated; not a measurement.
{"formula": "Ti4Te5S", "space_group": "C2/m", "property": "relaxed structure and formation energy", "method": {"name": "r²SCAN", "program": "dft", "known_error": "On compounds other than oxides and halides in our tests, it missed measured formation enthalpies by 0.06 eV per atom and volumes by 1.6% on average. Its competing phases and elements may have used any of our builds. Put on one zero, their energies agreed within 0.13 meV per atom in nine of ten, but about one magnetic run in fifty ended in another state."}, "notes": ["A learned potential took the relaxation's first steps, and DFT finished it. No distortion of lower symmetry was looked for, except any that an order of spins or orbitals brings, so the crystal may be unstable against one.", "The values with spin–orbit coupling rest on a further run, with no atom moved. All the others leave it out.", "The hull is built from a list of measured and predicted phases of these elements, in the same method. Most of those were relaxed by a learned potential and then loosely by DFT, which in a few left the potential's cell as it was.", "In our tests the cohesive energies of 22 transition metals missed by 0.4 eV per atom on average, and a compound carries its elements' errors in proportion.", "The states at the Fermi level are averaged over about 0.1 eV.", "A label such as Ti1 counts that element's sites, in the structure's order.", "Our list of phases has no other structure of this formula, so none was compared."], "structure": {"cell": {"a": 16.9, "b": 3.699, "c": 7.718, "beta": 102.48}, "sites": [["Ti", "4i", 0.142, 0, 0.5723], ["Ti", "4i", 0.4982, 0, 0.7089], ["Te", "2a", 0, 0, 0], ["Te", "4i", 0.3284, 0, 0.6709], ["Te", "4i", 0.3375, 0, 0.1611], ["S", "2c", 0, 0, 0.5]], "relaxed_in": "r²SCAN", "before_relaxation": {"source": "a calculated one from the Alexandria database", "space_group": "C2/m", "cell": {"a": 16.81, "b": 3.686, "c": 7.713, "beta": 102.46}, "sites": [["Ti", "4i", 0.143, 0, 0.5721], ["Ti", "4i", 0.4978, 0, 0.7062], ["Te", "2a", 0, 0, 0], ["Te", "4i", 0.3272, 0, 0.6749], ["Te", "4i", 0.3367, 0, 0.1579], ["S", "2c", 0, 0, 0.5]]}}, "values": {"formation_energy_eV_per_atom": -0.933, "energy_above_hull_meV_per_atom": 78, "cohesive_energy_eV_per_atom": 4.24, "band_gap_eV": 0.0, "states_at_fermi_level_per_eV_per_atom": 0.39, "unenhanced_sommerfeld_coefficient_mJ_per_K2_per_mol_of_atoms": 0.93, "density_g_per_cm3": 6.07, "volume_Å3_per_atom": 23.55, "magnetic_order": "none", "formation_energy_with_spin_orbit_eV_per_atom": -0.929, "band_gap_with_spin_orbit_eV": 0.0, "states_at_fermi_level_with_spin_orbit_per_eV_per_atom": 0.41, "dimensions_of_bonding": 3, "is_polar": false, "nearest_neighbours_Å": {"Ti–S": 2.34, "Ti–Te": 2.73}, "neighbours": {"Ti1": "1 S at 2.34 Å, 5 Te (2 at 2.73, 2 at 2.76 and 1 at 3.08 Å) and 4 Ti (2 at 3.39 and 2 at 3.40 Å) [TiSTe₅ octahedron, uneven bonds, angles 81 to 99°]", "Ti2": "2 S at 2.46 Å (98° apart), 4 Te (1 at 2.74, 1 at 2.82 and 2 at 2.90 Å) and 5 Ti (1 at 3.24, 2 at 3.39 and 2 at 3.40 Å) [TiS₂Te₄ octahedron, angles 79 to 98°]", "Te1": "4 Ti at 2.90 Å", "Te2": "4 Ti (2 at 2.76, 1 at 2.82 and 1 at 3.08 Å)", "Te3": "3 Ti (2 at 2.73 and 1 at 2.74 Å)", "S": "6 Ti (2 at 2.34 and 4 at 2.46 Å)"}, "lowest_mixture_of_other_formulas": [{"formula": "Ti5Te8", "space_group": "C2/m", "share_of_atoms": 0.65, "formation_energy_eV_per_atom": -0.856, "structure_is_from": "the Materials Project"}, {"formula": "TiS", "space_group": "P-6m2", "share_of_atoms": 0.2, "formation_energy_eV_per_atom": -1.651, "structure_is_from": "the Materials Project"}, {"formula": "TiTe2", "space_group": "P-3m1", "share_of_atoms": 0.15, "formation_energy_eV_per_atom": -0.826, "structure_is_from": "the Materials Project"}], "energy_above_that_mixture_meV_per_atom": 78}, "notes_on_the_results": {"notes": ["Through its 5 Te and 1 S, Ti1 shares edges with 8 Ti, and corners with 2 Ti (Ti–S/Te–Ti 172 to 180°). Through its 4 Te and 2 S, Ti2 shares edges with 8 Ti, and corners with 5 Ti (Ti–S/Te–Ti 172 to 180°).", "The formation energy is relative to ω-Ti (lower in r²SCAN than its usual form), trigonal Te and orthorhombic S₈.", "Weak moments appear on a coarse mesh of k-points, but not on the finest."]}, "run_times": {"relaxation_and_ground_state": ["The learned potential PET-MAD, first guess at the structure, which DFT may not use (10 atoms): 12 s on 4 vCPUs (AMD EPYC).", "r²SCAN single point, 2 runs (10 atoms): 15 s (36 k-points, spin-polarised) and 19 s (192 k-points, light settings) on 4 vCPUs (AMD EPYC).", "r²SCAN single point, 5 runs (10 atoms, spin-polarised): from 10 s (192 k-points, light settings) to 31 s (450 k-points) on 16 vCPUs (AMD EPYC), summing to 89 s.", "r²SCAN relaxation (10 atoms, 160 k-points, spin-polarised, 8 steps): 42 s on 16 vCPUs (AMD EPYC).", "r²SCAN single point with band energies (10 atoms, 192 k-points, bands at 282 k-points): 18 s on 16 vCPUs (AMD EPYC).", "r²SCAN single point with density of states (10 atoms, 96 k-points, 768-point k-mesh for the density of states): 15 s on 16 vCPUs (AMD EPYC).", "r²SCAN+SOC single point with density of states (10 atoms, 96 k-points, 768-point k-mesh for the density of states): 50 s on 16 vCPUs (AMD EPYC).", "Together these used 60 vCPU-minutes."]}}